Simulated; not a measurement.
{"formula": "YInTe2", "space_group": "P2/m", "property": "refractive index and optical absorption", "method": {"name": "r²SCAN+rVV10 by independent particles, moved to HSE06's gap, without excitons, local fields, phonons or spin–orbit coupling", "program": "dft", "known_error": "In our tests on 54 crystals with direct gaps over 1.2 eV, it missed the refractive index measured below the gap by 3% on average, while Abbe numbers were about a quarter too high, and absorption near the edge was often only half the measured."}, "notes": ["If p, d or f levels of Te form a band edge, spin–orbit coupling mixes them, which can brighten a weak or forbidden transition, though not one that parity forbids, and can shrink the spread between polarisations.", "The onsets share the error of HSE06's gap. In our tests on 150 semiconductors to which it gave 1 to 4 eV, HSE06 missed the measured gap by 0.3 eV on average, and was up to about 1 eV too narrow in ionic ones.", "Coordinates of k are in the reciprocal axes of the conventional cell.", "The remaining notes are on the crystal's structure and ground state.", "Without spin–orbit coupling, a narrow gap in r²SCAN+rVV10 of a compound of Sb, Te, Hg or Tl can be too wide as well as too narrow.", "With spin–orbit coupling a gap in r²SCAN+rVV10 is usually too narrow, so it needn't be nearer the real one than the gap without."], "caution": "Some of these results are doubtful; see the notes after them.", "structure": {"cell": {"a": 7.596, "b": 4.357, "c": 8.617, "beta": 105.24}, "sites": [["Y", "1a", 0, 0, 0], ["Y", "1e", 0.5, 0.5, 0], ["In", "2m", 0.2173, 0, 0.5352], ["Te", "2m", 0.3959, 0, 0.2127], ["Te", "2n", 0.1027, 0.5, 0.7862]], "relaxed_in": "r²SCAN+rVV10", "starting_structure": "a calculated one from the Alexandria database"}, "values": {"refractive_index_at_long_wavelengths": 3.21, "electronic_permittivity": 10.3, "refractive_index_at_589_nm": 4.1, "refractive_index_at_589_nm_by_polarisation": {"along b": 3.56, "perpendicular to the ab plane": 4.13, "along a": 4.57}, "birefringence_at_long_wavelengths": 0.406, "birefringence_at_589_nm": 1.008, "abbe_number": null, "onset_of_direct_absorption_at_1_per_μm_eV": 1.67, "onset_above_band_gap_eV": 0.6, "onset_of_direct_absorption_at_10_per_μm_eV": 2.08, "direct_absorption_at_589_nm_per_μm": 11, "efficiency_of_an_ideal_solar_cell_0.5_μm_thick_by_direct_absorption_percent": 17.0}, "ground_state": {"method": "r²SCAN+rVV10", "program": "dft", "energy_above_hull_meV_per_atom": 51, "magnetic_order": "none"}, "notes_on_the_results": {"notes": ["Every transition is moved up by 0.25 eV, which makes the least direct gap 1.42 eV, as in HSE06. The band gap in HSE06 is 1.07 eV, and without phonons nothing is absorbed between the two.", "The transition across r²SCAN+rVV10's least direct gap, at the zone-boundary point k = (0, 0, 0.5), is weak: its Kane energy 2|p|²/m is 0.15 eV, as a mean over polarisations. The first transition at that point whose mean Kane energy is 1 eV or more lies 1.38 eV higher.", "Some polarisation reaches 1 per μm at 1.63 eV, and at 1.86 eV all of them do, a spread of 0.22 eV. The first polarisation lies at 10° from c and the last along b, 90° apart.", "Up to 8 eV, the mean ε₂, smoothed by 0.1 eV, has a peak of 19 at 3.1 eV.", "Light of 589 nm lies above the direct gap, so the index there is the real part of a complex one, which we haven't tested and which can change fast with the wavelength. The mean index rises by 0.1449 from 656 to 486 nm, for an Abbe number of 21.4, which doesn't count, since the crystal absorbs at or near those wavelengths.", "Sunlight (AM1.5G) offers 44.9 mA/cm² above the band gap of 1.07 eV, of which a film 500 nm thick on a mirror, with no reflection at its front, absorbs 24.2 by direct transitions. With only the radiative loss of a perfect absorber with that gap, a film's efficiency would be 17.0%. With so indirect a gap a real film also absorbs with a phonon's help, as silicon does, and could be far more efficient.", "Spin–orbit coupling, which is left out, narrows the least direct gap by 0.12 eV, and may move the onsets by as much.", "The remaining notes are on the crystal's structure and ground state.", "Another structure of this formula, one built by analogy with a form of TlYTe₂, in space group R-3m, lies 32 meV per atom below the crystal."]}, "run_times": {"this_property": ["HSE06 single point with band energies (8 atoms, 54 k-points, bands at 7 k-points): 23 s on 16 vCPUs (AMD EPYC).", "r²SCAN+rVV10 single point with independent-particle optics (8 atoms, 120 k-points, 60-point k-mesh for the optics, 114 bands, k·p interpolation between the k-points): 79 s on 4 vCPUs (AMD EPYC).", "r²SCAN+rVV10 single point with independent-particle optics (8 atoms, 120 k-points, 1 k-point for the optics, 24 empty bands): 34 s on 4 vCPUs (AMD EPYC).", "Together these used 14 vCPU-minutes."]}}